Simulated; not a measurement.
{"formula": "Sc3AuZn2", "space_group": "P4/mmm", "property": "electric field gradients and quadrupole couplings", "method": {"name": "r²SCAN", "program": "dft", "known_error": "These runs use's own PAW data, which differ from the ground state's."}, "notes": ["The gradients are for atoms at rest. Vzz is the tensor's principal value of largest size. A coupling is the size of eQVzz/h, for the isotope's tabulated quadrupole moment Q (Stone, IAEA, INDC(NDS)-0833, 2021). A site's number counts its element's sites in the structure's order.", "Spin–orbit coupling is left out, which can move the gradients at and beside Au. In our tests it moved some heavy elements' by next to nothing, and Bi's in Bi₂Se₃ by over half."], "caution": "Some of these results are doubtful; see the notes after them.", "structure": {"cell": {"a": 3.353, "c": 10.008}, "sites": [["Sc", "1a", 0, 0, 0], ["Sc", "2g", 0, 0, 0.3304], ["Au", "1d", 0.5, 0.5, 0.5], ["Zn", "2h", 0.5, 0.5, 0.1607]], "relaxed_in": "r²SCAN", "starting_structure": "a calculated one from the Alexandria database"}, "values": {"sites": {"Sc1": {"Vzz_1e21_V_per_m2": 0.24, "asymmetry": 0.0, "isotope": "45Sc", "quadrupole_coupling_size_MHz": 1.3, "highest_NQR_line_MHz": 0.278}, "Sc2": {"Vzz_1e21_V_per_m2": -0.14, "asymmetry": 0.0, "isotope": "45Sc", "quadrupole_coupling_size_MHz": 0.743, "highest_NQR_line_MHz": 0.159}, "Au": {"Vzz_1e21_V_per_m2": -9.74, "asymmetry": 0.0, "Vzz_axis": "along c", "isotope": "197Au", "quadrupole_coupling_size_MHz": 129, "highest_NQR_line_MHz": 64.4}, "Zn": {"Vzz_1e21_V_per_m2": 0.8, "asymmetry": 0.0, "isotope": "67Zn", "quadrupole_coupling_size_MHz": 2.37, "highest_NQR_line_MHz": 0.711}}}, "ground_state": {"method": "r²SCAN", "program": "dft", "energy_above_hull_meV_per_atom": 4, "magnetic_order": "none"}, "notes_on_the_results": {"notes": ["By Löwdin's projections in the DFT code, Au's d orbitals hold 9.59 electrons, and dxy + dx²−y² − (dxz + dyz)/2 − dz² is +0.01, with z along the axis of Vzz. These counts move charge from anions to cations, so they compare only between sites with like neighbours, and to about 0.03 electron. A positive imbalance makes Vzz more positive, but uneven p orbitals, which aren't counted, often outweigh it.", "The gradient at Au is less sure than the known error says. Those of linear gold(I) were 11 to 38% too small, and those of square-planar gold(III) up to 1.9 mm/s off, most of all where the measured one is near zero.", "At Sc1, Sc2 and Zn, a coarser mesh of k-points may change the gradient by up to a quarter, or by 0.04 × 10²¹ V/m² where it is small."]}, "run_times": {"this_property": ["r²SCAN single point with electric field gradients (6 atoms, 3,468 k-points): 22 s on 4 vCPUs (Intel Xeon).", "r²SCAN single point with electric field gradients on a coarser k-mesh as a check (6 atoms, 1,600 k-points): 34 s on 4 vCPUs (Intel Xeon).", "r²SCAN single point (6 atoms, 768 k-points): 20 s on 4 vCPUs (Intel Xeon).", "Together these used 5.1 vCPU-minutes."]}}